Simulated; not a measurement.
{"formula": "Hf6C3ON2", "space_group": "C2/m", "property": "Bader charges", "method": {"name": "r²SCAN, with Bader's analysis of the density", "program": "our DFT code", "known_error": "In our tests on over 100 crystals, our DFT code's and VASP's mean charges of an element differed by 0.01 e in the median, and by about 0.3 e at most, in perchlorates, where our DFT code's match a calculation with all the electrons."}, "notes": ["A Bader charge is not an oxidation state: in a salt it's usually smaller, and in an alloy it also counts how the atoms share the space.", "Our own script averages the atoms' charges, and gives any maximum of the density on a bond between two like atoms of a non-metal or metalloid to those atoms.", "Electrons between the atoms, as in an electride, count as an atom's unless the density has a maximum there.", "The values leave out spin–orbit coupling."], "values": {"mean_charges_e": {"Hf": 2.03, "C": -2.25, "O": -1.51, "N": -1.96}, "mean_basin_volumes_Å3": {"Hf": 11.3, "C": 13.5, "O": 11.7, "N": 12.7}}, "structure": {"cell": {"a": 14.162, "b": 3.24, "c": 6.505, "beta": 103.49}, "sites": [["Hf", "4i", 0.1669, 0, 0.0853], ["Hf", "4i", 0.1717, 0, 0.5831], ["Hf", "4i", 0.4984, 0, 0.7646], ["C", "2a", 0, 0, 0], ["C", "4i", 0.3343, 0, 0.6657], ["O", "2c", 0, 0, 0.5], ["N", "4i", 0.3355, 0, 0.1711]], "relaxed_in": "r²SCAN", "starting_structure": "a calculated one from the Alexandria database"}, "ground_state": {"method": "r²SCAN", "program": "our DFT code", "energy_above_hull_meV_per_atom": 38, "magnetic_order": "none"}, "run_times": {"this_property": ["Our DFT code, r²SCAN single point with Bader charges (12 atoms, 600 k-points): 20 s on 16 vCPUs (AMD EPYC)."]}}